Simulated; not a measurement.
{"formula": "RuIn3", "space_group": "P4_2/mnm", "property": "the gap, split-off energies, and Rashba and valley splittings of an insulator", "method": {"name": "a study of the band edges with spin–orbit coupling, starting from the crystal as relaxed in r²SCAN", "program": "dft", "settings": {"functional": "r2SCAN"}, "run_in": "r²SCAN with spin–orbit coupling", "as_run": ["The DFT code calculated the crystal again in r²SCAN with spin–orbit coupling, self-consistently and with no atom moved."], "in_general": "The DFT code finds the band edges self-consistently with spin–orbit coupling, on the ground state's structure. A Rashba or other linear coefficient is half the slope at which the spins' branches part, from where time reversal joins them. In r²SCAN, split-off energies lie typically 5% under the measurements in Carrier and Wei (arXiv:cond-mat/0403409). One giant Rashba splitting matches Sakano's photoemission (arXiv:1205.3005). The gaps are too narrow. The DFT code gives the levels and spins. Our own scripts take their differences and slopes, and take the crystal field out of a split-off energy by Hopfield's model."}, "notes": ["The DFT code calculated the crystal again in r²SCAN with spin–orbit coupling, self-consistently and with no atom moved.", "The crystal has an inversion, which with time reversal keeps every level twofold, so no band's spins are split."], "structure": {"cell": {"a": 7.023, "c": 7.298}, "sites": [["Ru", "4f", 0.1561, 0.1561, 0], ["In", "4c", 0, 0.5, 0], ["In", "8j", 0.3449, 0.3449, 0.2636]], "relaxed_in": "r²SCAN", "starting_structure": "a calculated one from the Materials Project"}, "values": {"band_gap_with_spin–orbit_coupling_in_r²SCAN_in_eV": 0.39, "split-off_energy_of_the_valence_edge_in_r²SCAN_in_eV": null, "spin_splitting_at_the_valence_edge_in_r²SCAN_in_meV": 0, "linear_coefficient_of_the_valence_edge's_spin_splitting_in_r²SCAN_in_eV_Å": 0, "share_of_Rashba's_pattern_in_the_valence_edge's_spins_in_r²SCAN_in_%": 0, "share_of_the_valence_edge's_spins_on_one_axis_in_r²SCAN_in_%": null, "overall_share_of_the_valence_edge's_spins_on_one_axis_in_r²SCAN_in_%": null, "split-off_energy_of_the_conduction_edge_in_r²SCAN_in_eV": null, "spin_splitting_at_the_conduction_edge_in_r²SCAN_in_meV": 0, "linear_coefficient_of_the_conduction_edge's_spin_splitting_in_r²SCAN_in_eV_Å": 0, "share_of_Rashba's_pattern_in_the_conduction_edge's_spins_in_r²SCAN_in_%": 0, "share_of_the_conduction_edge's_spins_on_one_axis_in_r²SCAN_in_%": null, "overall_share_of_the_conduction_edge's_spins_on_one_axis_in_r²SCAN_in_%": null, "valley_splitting_of_the_valence_edge_in_r²SCAN_in_meV": 0}, "notes_on_the_results": {"notes": ["Band gap with the coupling: 0.39 eV, indirect, from a point near k = (0.44, 0.44, 0.5) to a point near k = (0, 0, 0.4), against 0.39 eV without it. Here k is in the reciprocal axes of the conventional cell.", "Without the coupling, neither edge is a threefold level that lies clear of the other bands, so no split-off energy is given."]}, "run_times": {"this_calculation": ["r²SCAN+SOC single point with band energies (16 atoms, 48 k-points, with a search for the band edges over many further k-points): 38 s on 16 vCPUs (AMD EPYC)."]}}